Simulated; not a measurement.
{"formula": "MgGa2Te4", "space_group": "I-42m", "property": "Pockels effect", "method": {"name": "r²SCAN perturbation theory for χ⁽²⁾, the Raman tensors and the Born charges, and r²SCAN+rVV10 finite displacements for the vibrations at Γ, in a clamped cell at 0 K and at low optical frequency", "program": "The DFT code, with our own scripts for combining those by Veithen, Gonze and Ghosez's formula", "known_error": "In our tests on three crystals whose gaps in r²SCAN are under 1.5 eV, CdSe's r was 0.9 times the measured one, GaAs's 1.4 times, and CuCl's had the wrong sign."}, "notes": ["r is in Voigt's notation, with x, y and z along a, b and c. Symmetry gives the entries that aren't listed, and all change sign in the inverted crystal.", "Each largest value is over all polarisations of the light and directions of the field. The field's sense, which isn't given, is the one that makes r positive, and its parts' signs follow that.", "A field E changes the refractive index n by −n³rE/2.", "The values leave out spin–orbit coupling.", "The remaining notes are on the crystal's structure and ground state.", "Without spin–orbit coupling, a narrow gap in r²SCAN+rVV10 of a compound of Sb, Te, Hg or Tl can be too wide as well as too narrow.", "With spin–orbit coupling a gap in r²SCAN+rVV10 is usually too narrow, so it needn't be nearer the real one than the gap without."], "caution": "The crystal's structure or ground state is in some doubt; see the notes after the results.", "structure": {"cell": {"a": 5.957, "c": 12.484}, "sites": [["Mg", "2a", 0, 0, 0], ["Ga", "4d", 0, 0.5, 0.25], ["Te", "8i", 0.2255, 0.2255, 0.3773]], "relaxed_in": "r²SCAN+rVV10", "starting_structure": "a calculated one from the Alexandria database"}, "values": {"largest_r_pm_per_V": 4.08, "largest_n3r_pm_per_V": 93.9, "largest_n3r_over_the_permittivity_along_the_field_pm_per_V": 9.17, "of_the_largest_r": {"light_polarised": "at θ = 59° from z and φ = 45° from x", "field": "at θ = 47° from z and φ = 45° from x", "electrons_part_pm_per_V": 4.75, "ions_part_pm_per_V": -0.67, "clamped_permittivity_along_the_field": 10.5, "vibrations_that_give_most": [{"frequency_cm-1": 180, "part_pm_per_V": -0.74, "kinetic_energy": "63% on Ga and 37% on Te"}, {"frequency_cm-1": 58, "part_pm_per_V": 0.37, "kinetic_energy": "78% on Te and 16% on Ga"}, {"frequency_cm-1": 222, "part_pm_per_V": -0.18, "kinetic_energy": "56% on Ga, 26% on Te and 18% on Mg"}]}, "of_the_largest_n3r_over_the_permittivity": {"light_polarised": "at θ = 71° from z and φ = 45° from x", "field": "at θ = 27° from z and φ = 45° from x", "refractive_index": 2.857, "r_pm_per_V": 3.97, "electrons_part_pm_per_V": 4.36, "ions_part_pm_per_V": -0.38, "clamped_permittivity_along_the_field": 10.1, "vibrations_that_give_most": [{"frequency_cm-1": 180, "part_pm_per_V": -0.32, "kinetic_energy": "63% on Ga and 37% on Te"}, {"frequency_cm-1": 222, "part_pm_per_V": -0.29, "kinetic_energy": "56% on Ga, 26% on Te and 18% on Mg"}]}, "r_pm_per_V": {"r63": 3.81, "r41": 3.37}, "electrons_parts_pm_per_V": {"r63": 3.97, "r41": 4.28}, "ions_parts_pm_per_V": {"r63": -0.16, "r41": -0.91}, "refractive_indices_for_light_polarised": {"across c": 2.869, "along c": 2.762}}, "ground_state": {"method": "r²SCAN+rVV10", "program": "dft", "energy_above_hull_meV_per_atom": 19, "magnetic_order": "none"}, "notes_on_the_results": {"notes": ["The electrons' response keeps r²SCAN's own gap, which is about 1.0 eV on its k-mesh, though a mesh can miss the band edges. The cell is clamped, as above its acoustic resonances, so the part that a piezoelectric strain adds is left out.", "The product n³r is largest for about the same light and field as r.", "The remaining notes are on the crystal's structure and ground state.", "The crystal lies 19 meV per atom above another structure of this formula, one built by analogy with a form of ZnGa₂Te₄, in space group I-4."]}, "run_times": {"this_property": ["r²SCAN DFPT Raman tensors and χ⁽²⁾ with their ground state (7 atoms, 4×4×4 k-mesh, 9×9×9 k-mesh for the density and further k-points of its own for the field's response): 12 min on 16 vCPUs (Intel Xeon).", "r²SCAN+rVV10 finite-difference Γ-point phonons with their ground state (7 atoms, 147 k-points): 91 s on 16 vCPUs (Intel Xeon).", "r²SCAN DFPT permittivity and Born charges with their ground state (7 atoms, 147 k-points, 8×8×8 k-mesh for the density and further k-points of its own for the field's response): 1.8 min on 16 vCPUs (Intel Xeon).", "Together these used 4.2 vCPU-hours."]}}